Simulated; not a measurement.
{"material": "amorphous SiO₂/largely crystalline HfO₂ with an oxide layer of 75% W and 25% Yb", "family": "dipole layers between amorphous silica and largely crystalline hafnia", "design": {"dopant": "W", "codopant": "Yb", "share": 25}, "added_cations_1e14_per_cm2": {"W": 5.44, "Yb": 1.81}, "method": "Learned potentials made this structure. NEP89 quenched the two films, and PET-MAD relaxed them, and then, with every mass set to 25 u, melted the middle of the stack at 5000 K, held it at 3200 K for 4.5 ps, cooled it to 1400 K in 9 ps and then to 100 K, and relaxed it. r²SCAN in VASP at 420 eV (PAW, Γ point, dipole correction) then relaxed it for up to 12 steps, towards 0.12 eV/Å. Atoms tagged 0 stayed where the potentials put them, and those tagged 2 moved as one body. A threshold shift is the vacuum step of a blank, which is the same stack with a layer of HfO₂, less this stack's. The learned potential is poor for open 4f shells, so it melted Lu in place of Yb, and only the DFT relaxation tells the two apart. There Yb is trivalent, with its 4f electrons held in the core, so their levels are left out of the gap. Our DFT code has no PAW file of Eu, Gd or Yb with 4f in the core, so VASP calculated these cells. The undoped ones are our DFT code's.", "check_against_measurements": "This method missed its check: for six elements, differences between mean shifts were 0.32 V off, where 0.25 was allowed and predicting no change gives 0.44. That supports a large change's direction, and not its size. The other quantities are unchecked. No measured shift was compared for W. No measured shift was compared for Yb.", "limits": "There is no silicon channel, gate metal or fixed charge, and the layer was put at the interface by hand. The potentials have no explicit long-range electrostatics. PET-MAD's energies favour large dipoles more than r²SCAN's do, so it probably exaggerates differences between layers. The slab's free faces can set its gap. The melt's height is fixed by an assumed volume for each oxide, which the added thickness mostly repeats.", "note": "This is one small glass. Its step scatters from glass to glass by 0.6 to 1.2 V, depending on the layer, so only the mean of many is a prediction. A state's shares are of its weight inside VASP's PAW spheres, and another division would give other shares.", "zero_of_the_shifts": "The blank only adds HfO₂ to HfO₂, which should shift nothing, yet its vacuum step lies 0.26 ± 0.05 V from that of the stack with no layer, for an unknown cause. So the zero of these shifts is unsure by about that much, and those from the blank were mostly more negative than the measured ones. This layer's mean shift is negative from the blank and positive from the stack with no layer, so the calculation doesn't show which way it moves a threshold.", "threshold_shift_of_all_cells_V": {"mean": -0.183, "standard_error": 0.09, "cells": 126, "mean_from_the_stack_with_no_layer": 0.083}, "r2SCAN": {"vacuum_step_hafnia_less_silica_eV": 0.37, "slab_gap_eV": 1.051, "highest_filled_state_shares": {"Si": 0.0, "O": 0.93, "Hf": 0.05, "W": 0.01, "Yb": 0.01}, "lowest_empty_state_shares": {"Si": 0.03, "O": 0.27, "Hf": 0.0, "W": 0.71, "Yb": 0.0}, "threshold_shift_V": -1.971, "largest_force_left_eV_per_angstrom": 0.288, "dopants": {"W": {"effective_coordination_number": 4.78, "oxygen_bond_angstrom": 1.862, "share_of_its_oxygens_on_Si": 0.31, "share_of_its_oxygens_on_Hf": 0.45}, "Yb": {"effective_coordination_number": 4.84, "oxygen_bond_angstrom": 2.181, "share_of_its_oxygens_on_Si": 0.11, "share_of_its_oxygens_on_Hf": 0.56}}, "Si_O_Si_bridges": 42, "oxygens_on_one_Si": 12, "O_O_bonds": 0}, "structure_from_the_learned_potentials": {"cell_angstrom": [10.5, 10.5, 30.0], "elements": "Si Si Si Si O Si O O O O O O O O Si O Si O O O O Si Si O Si O Si Si O Si O Si O O Si O O Si Si O Si O O O Si O Si O O O O O O O O Si O O O Si O O O O O O Si O O O Si O O O O Hf Hf Hf O O Hf O Hf O Hf O O Hf O O Hf Hf O O Hf Hf O O Hf Hf O O O O Hf O O Hf O Hf O O Hf O O O O O O O Hf O O O O Hf Hf O O O O O Hf Hf O O O O O O O O Hf Hf O O O W O O W O W W O O O O W O O O Yb O Yb O O O O O O W O", "tags": "10110101010010101001100110010000001010010001110011011111001011010101111012222222211112211112212111111122111221212121221211121121221112221212222211111111111111111111111111111", "positions_angstrom": [[5.354, 1.238, 10.968], [0.029, 0.477, 6.089], [3.577, 1.262, 13.644], [2.019, 2.13, 9.839], [0.359, 4.674, 5.45], [9.646, 2.878, 10.783], [9.82, 3.483, 7.472], [9.304, 1.496, 11.514], [0.684, 6.24, 7.66], [6.808, 0.749, 11.472], [0.181, 1.954, 5.438], [3.672, 9.9, 7.741], [8.797, 9.511, 11.88], [10.15, 7.222, 5.461], [4.589, 3.72, 9.41], [7.643, 7.976, 5.539], [10.305, 6.176, 9.028], [6.54, 6.491, 7.337], [8.519, 3.264, 5.169], [4.909, 0.072, 9.921], [0.869, 9.046, 11.87], [5.299, 6.483, 8.349], [2.772, 0.63, 7.14], [2.257, 2.246, 13.722], [8.281, 0.326, 11.09], [7.267, 3.893, 7.391], [9.726, 9.904, 8.61], [1.77, 3.749, 14.02], [4.418, 3.445, 7.84], [9.18, 8.419, 5.966], [9.658, 9.838, 5.29], [4.358, 3.107, 6.27], [4.987, 6.878, 5.258], [2.139, 1.494, 8.368], [0.608, 5.079, 11.721], [1.559, 10.446, 6.298], [9.761, 7.452, 10.113], [0.732, 6.16, 6.03], [6.57, 6.749, 5.749], [5.139, 7.989, 9.015], [3.713, 6.039, 5.921], [9.44, 8.628, 7.585], [3.912, 6.239, 7.525], [5.553, 2.653, 10.168], [4.202, 9.317, 9.182], [2.897, 4.447, 15.015], [8.556, 4.02, 8.346], [9.779, 0.637, 7.534], [4.386, 1.443, 12.226], [0.326, 6.525, 12.418], [2.232, 6.563, 5.528], [0.548, 2.745, 10.012], [5.231, 5.251, 9.469], [5.231, 5.55, 13.873], [8.464, 3.192, 9.718], [8.224, 7.2, 14.605], [7.074, 5.351, 5.098], [8.817, 5.601, 8.669], [9.801, 4.116, 11.815], [9.993, 3.36, 5.861], [0.763, 5.446, 10.121], [3.096, 10.255, 13.868], [3.708, 4.437, 5.573], [0.588, 9.717, 9.406], [3.584, 1.677, 6.181], [1.845, 4.461, 12.519], [7.146, 3.866, 5.767], [3.106, 3.327, 10.043], [2.066, 0.84, 10.869], [8.475, 10.308, 9.558], [1.666, 9.792, 10.618], [5.812, 2.971, 5.536], [7.88, 7.987, 20.781], [0.755, 6.612, 24.849], [7.758, 6.612, 24.842], [4.258, 10.493, 23.371], [6.007, 2.658, 24.472], [7.758, 10.495, 23.373], [6.008, 4.128, 23.079], [9.51, 6.656, 22.886], [9.507, 2.657, 24.478], [0.367, 4.071, 14.702], [7.827, 9.547, 19.496], [5.875, 8.09, 19.084], [5.995, 7.985, 17.001], [6.009, 6.656, 22.886], [9.508, 4.128, 23.088], [4.464, 4.105, 19.233], [4.658, 9.409, 16.805], [7.861, 8.76, 17.427], [7.828, 4.173, 19.618], [7.758, 5.243, 23.369], [7.754, 3.805, 24.899], [2.646, 0.726, 16.609], [0.758, 5.245, 23.374], [0.697, 4.084, 19.582], [4.246, 0.221, 21.261], [6.054, 5.427, 19.26], [4.527, 1.428, 16.735], [2.346, 1.452, 20.762], [7.756, 2.747, 21.118], [4.932, 6.213, 16.699], [2.504, 1.408, 22.889], [2.506, 9.381, 23.088], [9.53, 1.585, 20.812], [0.935, 5.506, 21.217], [4.181, 7.963, 21.178], [0.756, 10.495, 23.374], [6.009, 1.405, 22.889], [6.059, 6.775, 20.767], [2.504, 6.659, 22.89], [9.577, 5.495, 19.504], [4.258, 5.244, 23.37], [9.467, 2.963, 19.28], [4.259, 6.61, 24.844], [1.163, 7.842, 20.823], [9.507, 9.38, 23.082], [4.258, 3.803, 24.897], [1.705, 2.342, 18.976], [6.008, 9.377, 23.082], [6.018, 1.616, 20.749], [7.722, 0.221, 21.22], [7.67, 5.483, 21.253], [0.757, 1.362, 24.849], [9.709, 8.218, 18.964], [9.752, 6.975, 20.763], [2.507, 2.657, 24.474], [0.716, 0.306, 21.273], [7.756, 9.054, 24.899], [0.754, 9.055, 24.9], [4.125, 2.687, 20.613], [4.25, 5.517, 21.172], [4.235, 9.376, 19.703], [2.506, 7.907, 24.476], [4.258, 9.052, 24.898], [0.758, 3.805, 24.902], [9.284, 8.272, 15.243], [7.758, 1.362, 24.848], [9.386, 0.294, 19.223], [4.257, 1.361, 24.843], [2.508, 4.13, 23.085], [9.507, 1.408, 22.892], [6.008, 7.906, 24.472], [9.506, 7.906, 24.472], [2.932, 8.914, 10.144], [3.06, 7.627, 19.088], [9.608, 0.224, 16.6], [8.232, 1.112, 15.84], [6.782, 7.591, 15.173], [0.971, 8.972, 16.923], [4.102, 5.826, 15.115], [6.669, 1.113, 16.734], [9.55, 4.505, 16.217], [2.632, 6.742, 20.614], [8.698, 5.695, 14.96], [6.219, 2.927, 19.19], [8.839, 2.812, 15.598], [0.372, 4.157, 17.344], [9.812, 8.24, 17.105], [7.944, 0.423, 14.304], [4.592, 1.754, 14.83], [4.178, 3.169, 17.498], [2.798, 9.301, 15.656], [0.736, 2.844, 21.181], [0.976, 0.612, 17.985], [2.559, 5.18, 19.372], [8.48, 7.326, 12.96], [5.954, 0.107, 19.313], [3.198, 7.31, 14.783], [8.23, 4.522, 17.405], [10.075, 6.524, 16.937], [9.818, 7.98, 11.85], [2.598, 10.435, 19.273]]}, "structure_after_r2SCAN": {"cell_angstrom": [10.5, 10.5, 30.0], "elements": "Si Si Si Si O Si O O O O O O O O Si O Si O O O O Si Si O Si O Si Si O Si O Si O O Si O O Si Si O Si O O O Si O Si O O O O O O O O Si O O O Si O O O O O O Si O O O Si O O O O Hf Hf Hf O O Hf O Hf O Hf O O Hf O O Hf Hf O O Hf Hf O O Hf Hf O O O O Hf O O Hf O Hf O O Hf O O O O O O O Hf O O O O Hf Hf O O O O O Hf Hf O O O O O O O O Hf Hf O O O W O O W O W W O O O O W O O O Yb O Yb O O O O O O W O", "tags": "10110101010010101001100110010000001010010001110011011111001011010101111012222222211112211112212111111122111221212121221211121121221112221212222211111111111111111111111111111", "positions_angstrom": [[5.492, 1.227, 10.868], [0.029, 0.477, 6.089], [3.852, 1.112, 13.531], [2.08, 2.121, 9.849], [0.359, 4.674, 5.45], [9.715, 2.837, 10.794], [9.82, 3.483, 7.472], [9.409, 1.411, 11.466], [0.684, 6.24, 7.66], [6.904, 0.729, 11.456], [0.181, 1.954, 5.438], [3.672, 9.9, 7.741], [8.806, 9.335, 11.799], [10.15, 7.222, 5.461], [4.659, 3.702, 9.4], [7.643, 7.976, 5.539], [10.33, 6.135, 9.036], [6.54, 6.491, 7.337], [8.519, 3.264, 5.169], [5.015, 0.05, 9.852], [0.939, 9.07, 11.891], [5.299, 6.483, 8.349], [2.772, 0.63, 7.14], [2.563, 2.116, 13.707], [8.363, 0.237, 11.111], [7.267, 3.893, 7.391], [9.726, 9.904, 8.61], [2.183, 3.664, 13.829], [4.418, 3.445, 7.84], [9.18, 8.419, 5.966], [9.658, 9.838, 5.29], [4.358, 3.107, 6.27], [4.987, 6.878, 5.258], [2.139, 1.494, 8.368], [0.772, 4.985, 11.67], [1.559, 10.446, 6.298], [9.901, 7.424, 10.078], [0.732, 6.16, 6.03], [6.57, 6.749, 5.749], [5.151, 7.983, 9.002], [3.713, 6.039, 5.921], [9.44, 8.628, 7.585], [3.912, 6.239, 7.525], [5.686, 2.624, 10.038], [4.232, 9.318, 9.172], [3.421, 4.375, 14.645], [8.556, 4.02, 8.346], [9.779, 0.637, 7.534], [4.505, 1.485, 12.081], [0.615, 6.48, 12.31], [2.232, 6.563, 5.528], [0.607, 2.721, 9.998], [5.264, 5.245, 9.454], [5.974, 5.128, 13.613], [8.536, 3.198, 9.73], [8.547, 6.793, 14.414], [7.074, 5.351, 5.098], [8.817, 5.601, 8.669], [9.94, 4.053, 11.844], [9.993, 3.36, 5.861], [0.8, 5.334, 10.054], [3.379, 10.085, 13.598], [3.708, 4.437, 5.573], [0.596, 9.756, 9.419], [3.584, 1.677, 6.181], [2.082, 4.313, 12.306], [7.146, 3.866, 5.767], [3.2, 3.282, 10.039], [2.128, 0.841, 10.876], [8.475, 10.28, 9.548], [1.699, 9.804, 10.626], [5.812, 2.971, 5.536], [8.548, 7.54, 20.481], [1.434, 6.149, 24.581], [8.437, 6.148, 24.574], [4.937, 10.03, 23.103], [6.686, 2.194, 24.204], [8.436, 10.032, 23.105], [6.686, 3.665, 22.811], [10.189, 6.193, 22.618], [10.186, 2.194, 24.21], [0.811, 4.058, 14.522], [8.462, 9.138, 19.262], [6.481, 7.669, 18.879], [6.487, 7.649, 16.846], [6.688, 6.192, 22.618], [10.187, 3.665, 22.82], [5.13, 3.678, 19.043], [5.191, 9.087, 16.616], [8.387, 8.376, 17.167], [8.474, 3.73, 19.413], [8.437, 4.78, 23.101], [8.432, 3.342, 24.631], [3.199, 0.322, 16.372], [1.437, 4.782, 23.106], [1.341, 3.66, 19.34], [4.921, -0.229, 21.016], [6.71, 5.006, 19.025], [5.074, 1.018, 16.534], [3.0, 1.035, 20.521], [8.42, 2.284, 20.888], [5.456, 5.869, 16.48], [3.183, 0.945, 22.621], [3.185, 8.918, 22.82], [10.197, 1.161, 20.574], [1.591, 5.068, 20.966], [4.825, 7.499, 20.954], [1.434, 10.032, 23.107], [6.688, 0.942, 22.621], [6.719, 6.327, 20.526], [3.183, 6.196, 22.623], [10.235, 5.089, 19.263], [4.936, 4.78, 23.102], [10.118, 2.556, 19.07], [4.938, 6.147, 24.576], [1.781, 7.409, 20.585], [10.186, 8.916, 22.815], [4.937, 3.339, 24.629], [2.291, 1.89, 18.729], [6.687, 8.914, 22.814], [6.676, 1.167, 20.513], [8.388, -0.238, 20.968], [8.339, 5.051, 21.006], [1.436, 0.899, 24.581], [10.349, 7.85, 18.618], [10.4, 6.543, 20.524], [3.186, 2.194, 24.207], [1.382, -0.129, 20.994], [8.435, 8.59, 24.631], [1.433, 8.592, 24.632], [4.776, 2.224, 20.373], [4.937, 5.052, 20.912], [4.868, 8.941, 19.495], [3.185, 7.444, 24.208], [4.937, 8.589, 24.63], [1.437, 3.342, 24.634], [9.708, 7.863, 14.877], [8.437, 0.899, 24.58], [10.01, -0.106, 18.968], [4.936, 0.897, 24.576], [3.186, 3.666, 22.818], [10.186, 0.945, 22.624], [6.687, 7.442, 24.204], [10.185, 7.443, 24.204], [2.963, 8.931, 10.132], [3.685, 7.215, 18.857], [10.143, -0.309, 16.336], [8.836, 0.756, 15.605], [7.138, 7.293, 14.974], [1.546, 8.529, 16.513], [4.804, 5.588, 14.788], [7.23, 0.752, 16.423], [10.074, 4.239, 16.075], [3.271, 6.301, 20.387], [8.95, 5.295, 14.807], [6.865, 2.506, 18.999], [9.517, 2.427, 15.451], [0.931, 3.829, 17.149], [10.326, 7.93, 16.773], [8.542, 0.199, 14.005], [4.998, 1.437, 14.646], [4.78, 2.732, 17.328], [3.352, 8.973, 15.336], [1.41, 2.416, 20.942], [1.618, 0.143, 17.797], [3.218, 4.725, 19.155], [8.633, 6.978, 12.75], [6.609, -0.322, 19.069], [4.06, 7.143, 14.338], [8.748, 4.091, 17.259], [10.531, 6.162, 16.609], [9.961, 7.889, 11.852], [3.277, 10.033, 19.021]]}, "run_times": ["melt and quench of 2 cells with the learned potential PET-MAD, 64 runs (173 atoms): 2,274 to 6,916 s each on 4 vCPUs (AMD EPYC, Intel Xeon).", "r²SCAN relaxation in VASP, 128 runs (173 atoms): 1,358 to 14,206 s each on 16 vCPUs (AMD EPYC, Intel Xeon).", "HSE06 single point in VASP, 4 runs (173 atoms): 2,264 to 3,886 s each on 16 vCPUs (AMD EPYC, Intel Xeon)."]}